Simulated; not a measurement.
{"formula": "CuI", "space_group": "F-43m", "property": "sound speeds, the Debye temperature, and rough estimates of the thermal conductivity", "method": {"name": "Christoffel's equation for sound, starting from the crystal as relaxed in r²SCAN", "program": "dft", "run_in": "r²SCAN", "by_quantity": ["Debye temperature, longitudinal speed of sound, transverse speed of sound: r²SCAN, from the elastic constants"], "in_general": "The elastic constants, from strained cells in the ground state's own method, give the speeds and the Debye temperature. Cahill's model gives the conductivity of a glass, and Slack's formula a rough one for the crystal, with no scattering calculated and the anharmonicity guessed from Poisson's ratio. In our test on 51 measured crystals, with r²SCAN's elastic constants, Slack's was typically off by a factor of 2.6, either way. The ground state's own program gives the stresses. Our own scripts fit the elastic constants to them, and apply the published formulas."}, "structure": {"cell": {"a": 6.023}, "sites": [["Cu", "4a", 0, 0, 0], ["I", "4c", 0.25, 0.25, 0.25]], "relaxed_in": "r²SCAN", "starting_structure": "a measured one from the Crystallography Open Database"}, "values": {"longitudinal_sound_speed_of_a_polycrystal_in_km/s": 3.35, "shear_sound_speed_of_a_polycrystal_in_km/s": 1.65, "Debye_mean_of_the_sound_speeds_in_km/s": 1.83, "highest_sound_speed_in_any_direction_in_km/s": 3.58, "lowest_sound_speed_in_any_direction_in_km/s": 1.25, "acoustic_impedance_of_a_polycrystal_in_MRayl": 19.4, "Debye_temperature_from_the_elastic_constants_in_K": 181, "least_lattice_thermal_conductivity_at_300_K_by_Cahill's_model_in_W/(m_K)": 0.4, "lattice_thermal_conductivity_at_300_K_by_Slack's_formula_in_W/(m_K)": 2.6}, "notes_on_the_results": {"notes": ["Sound, from the elastic constants by the DFT code's r²SCAN: in a polycrystal 3.35 km/s lengthwise and 1.65 in shear, from a bulk modulus of 43.8 GPa, a shear modulus of 15.8 GPa and a density of 5.79 g/cm³. Its acoustic impedance is 19.4 MRayl.", "The three waves' speeds in km/s are 3.11, 1.98 and 1.98 along a. Over all directions they range from 1.25 to 3.58.", "Debye temperature: 181 K, from a mean speed of 1.83 km/s, which is over the single crystal's directions and weights the slowest waves most.", "Cahill's model gives 0.40 W/(m K) at 300 K for the conductivity that its lattice would have as a glass, which is roughly the least that it could have.", "Slack's formula gives 2.6 W/(m K) at 300 K, for 2 atoms in the primitive cell and a Grüneisen parameter of 2.04, which is only guessed from Poisson's ratio, 0.34. No scattering of phonons was calculated."]}, "run_times": {"this_calculation": ["r²SCAN relaxation in a fixed cell for the elastic constants, 2 runs (2 atoms, 7×7×7 k-mesh, 3 steps): 12 s each on 4 vCPUs (Intel Xeon)."]}}